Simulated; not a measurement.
{"step": "TaCl5* + H* → TaCl4* + HCl*", "face": "ε-TaN(10-11)", "about": "Part of a network of reactions for the thermal atomic layer deposition of TaN on itself. The slab was cut from the crystal at rev-vdW-DF2's lattice (a = 5.210, c = 2.913 Å), and is 9.2 Å thick, with its lowest 58% of atoms held and N outermost. In rev-vdW-DF2 it had the lowest surface energy of 12 endings with the film's own formula, of 4 low-index faces that aren't polar, each in its smallest cell. In rev-vdW-DF2's tests of this slab with Cl, CO and an adatom, a finer k-mesh than the energies' moved an energy of adsorption by up to 0.02 eV (0.7%), a wider cell (where the site was the same) by 0.006 eV (0.3%), and more held layers by 0.03 eV (1.1%), where the percentages are of those energies' mean size. Vibrations are taken on a rigid slab, so by the reduced mass the stretch of a bond to one of its N, other than H's, can be a quarter or more too low. The film is taken to be this form of the crystal, though it may grow in another, or be amorphous.", "method": "Plane-wave PAW DFT in our DFT code. rev-vdW-DF2 made the structures and vibrations, from starts that learned potentials proposed, and r²SCAN+rVV10, optB88-vdW and RPBE are single points on those structures. optB88-vdW is close kin to rev-vdW-DF2, so their agreement shows little, and RPBE has no dispersion, so it binds large fragments too weakly. A star marks what is adsorbed. Each fragment is alone in its cell on a clean face, where a film that grows is crowded and rough. Energies are electronic, with no zero-point energy unless they say so. The slab is Ta48N48, with its lowest 56 atoms held, in a cell of 1.12 nm² by 27.5 Å, with a dipole correction. Its k-mesh is 2×2 shifted for structures and 3×3 shifted for energies, which are extrapolated from a Gaussian smearing of 0.2 eV. Each energy had a search for lower electronic states. rev-vdW-DF2's also tested for a magnet, and the other methods have spin only where it found one. Wavenumbers are with the slab held still, so by the reduced mass the stretch of a bond to one of its atoms is too low, by up to about half where that atom is much the lighter. Reactants and products are each at their lowest found, and apart, from runs that aren't among those timed here. For a metal complex that any cycle doses, a whole silane, H2, O2, O3 and N2O, that is only among the forms in which it lands from the gas. Atoms count as bonded within 1.22 times the sum of their covalent radii plus 0.1 Å, and hollows of different stacking aren't told apart.", "search": "The learned potential PET-MAD began 36 scans and 80 guesses with the bonds half made, and refined the lowest. Another learned potential climbed from 32 copies of the lowest tops. DFT tried 1 of the lowest paths, and a lower one may exist. Moves between sites and conformers are taken to be faster than the step. One calculator jumped between all these structures, which is the likely cause of any warning on its trajectory's energy.", "known_errors": ["Against 15 barriers of small molecules on Ru, Rh, Ir and NiAl, derived from measurements (three are those of functionals that match molecular beams, one of them RPBE), the mean absolute error was 0.41 eV (46% of the mean size) in rev-vdW-DF2, 0.50 (55%) in r²SCAN+rVV10, 0.35 (39%) in optB88-vdW and 0.16 (18%) in RPBE. On average rev-vdW-DF2 put the 7 from the gas 0.56 eV (77%) too low, the 5 splittings on the surface 0.29 eV (31%) too low and the 3 recombinations 0.28 eV (22%) too high. In rev-vdW-DF2, 29 differences between them of over 0.2 eV (0.87 on average) were 58% off, and 86% had the right sign. So rev-vdW-DF2 missed our pass mark (0.2 eV and 25%, with differences under 50% off and 85% right in sign). RPBE met it. Trends between faces are barely tested. No measured case had a halogen, a precursor or a large ligand, or was on Mo or a silicide.", "In all 26 whole reactions that were checked against tabulated enthalpies (of metal halides, carbonyls and RuO₄), all four methods put the way from the gaseous precursor to the film too far uphill, by a mean 1.6 to 1.9 eV a molecule (47% to 57% of the mean size). Their spread doesn't show this error, and how it's shared among the steps is unknown.", "A random 162 steps were searched again on PET-MAD alone, about three times as hard and from another seed. In rev-vdW-DF2 its top was over 0.1 eV lower (about 14% of a typical barrier) in 24, and that much higher in 11. Only 10 of the lower ones were converged saddles that lead to the products, and those were at most 0.5 eV lower.", "As a test of the program alone, VASP made r²SCAN+rVV10 single points on the same structures for 1099 steps of smaller fragments without spin. Its barriers differed from our DFT code's by a mean 0.004 eV (0.6% of their mean size), and by at most 0.03."], "outcome": "On the lowest proposed path DFT couldn't converge this step's saddle, so the barrier is only an estimate, which may be too high or too low. The top is no stationary point: DFT relaxed it with its reacting coordinates held where PET-MAD's path was highest, and with springs on any other bond within the adsorbate that was about to part. ", "in_rev-vdW-DF2": {"apart": {"TaCl5*": "Ta to 1 N and 2 Ta; Cl to 1 Ta; Cl to 2 Ta (×2)", "H*": "H to 2 Ta", "TaCl4*": "Ta to 2 N and 4 Ta; Cl to 1 Ta (×2); Cl to 2 Ta"}, "at_the_top": {"bonds_to_the_slab_Å": {"Ta1–N(s)": [2.03], "Ta1–Ta(s)": [2.99, 2.99], "Cl2–Ta(s)": [2.7], "Cl3–Ta(s)": [2.43], "Cl5–Ta(s)": [2.63]}, "own_bonds_Å": {"Ta1–Cl3": 2.55, "Ta1–Cl4": 2.33, "Ta1–Cl5": 2.46, "Ta1–Cl6": 2.36, "Cl2–H7": 1.28}, "bader_charge_e": -0.47, "bader_charges_e": {"Ta1": 1.88, "Cl2": -0.31, "Cl3": -0.6, "Cl4": -0.58, "Cl5": -0.62, "Cl6": -0.57, "H7": 0.32}, "work_function_eV": {"clean": 4.28, "with_it": 4.86}, "d_band_centre_of_the_bonded_atoms_when_clean_eV": 0.9, "largest_move_of_a_slab_atom_Å": 0.15, "wavenumbers_cm-1": "394i 344i 39 52 59 72 99 100 122 140 156 160 173 182 191 205 278 293 314 342 2801", "structure_Å": "Ta1 0.00 0.00 1.62; Cl2 -1.80 4.07 1.87; Cl3 -1.26 -2.21 1.82; Cl4 0.77 2.00 2.55; Cl5 -2.31 0.80 1.80; Cl6 1.52 -1.15 3.01; H7 -2.84 3.95 1.13; Ta(s) 0.50 0.74 -1.23; Ta(s) -0.76 -1.92 -0.54; N(s) 0.97 -0.89 0.08; Ta(s) -0.73 3.37 -0.50; Ta(s) -2.91 0.69 -0.75"}}, "notes": ["HCl* has no energy, as it relaxed to Cl* + H*."], "run_times": ["a search for a fragment's poses with the learned potential PET-MAD (102 atoms): 1,587 s on 16 vCPUs (Intel Xeon).", "a search for a step's saddles with the learned potential PET-MAD (103 atoms): 2,770 s on 16 vCPUs (Intel Xeon).", "rev-vdW-DF2 search for a saddle and its ends in our DFT code, with the learned potential PET-MAD choosing the steps (103 atoms): 8,932 s on 16 vCPUs (Intel Xeon).", "rev-vdW-DF2 relaxation of a slab in our DFT code (96 atoms): 72 s on 16 vCPUs (AMD EPYC).", "rev-vdW-DF2 single point on a slab in our DFT code, with a search for lower electronic states, 3 runs (96 to 103 atoms): 88 to 2,048 s each on 16 vCPUs (AMD EPYC, Intel Xeon).", "r²SCAN+rVV10 single point on a slab in our DFT code, with a search for lower electronic states, 2 runs (96 to 103 atoms): 280 to 738 s each on 16 vCPUs (AMD EPYC, Intel Xeon).", "optB88-vdW single point on a slab in our DFT code, with a search for lower electronic states, 2 runs (96 to 103 atoms): 127 to 196 s each on 16 vCPUs (Intel Xeon).", "RPBE single point on a slab in our DFT code, with a search for lower electronic states, 2 runs (96 to 103 atoms): 103 to 515 s each on 16 vCPUs (Intel Xeon).", "searches for saddles and their ends with a learned potential, and not DFT (103 atoms): 34 s on one shared H100.", "rev-vdW-DF2 force constants of an adsorbate by finite differences in our DFT code, 2 runs (103 atoms): 717 to 783 s each on 16 vCPUs (AMD EPYC, Intel Xeon)."]}